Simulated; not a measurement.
{"formula": "GaAlVF6", "space_group": "P312", "property": "lattice thermal conductivity", "of": {"temperature_K": 300}, "method": {"name": "the phonons' Boltzmann equation with three-phonon, four-phonon and isotope scattering but none by spins, and wave-like tunnelling between branches, on forces from r²SCAN+U", "program": "The DFT code, phono3py 4.13 and FourPhonon 1.3, with our own scripts for the force constants", "known_error": "In our test of r²SCAN near 300 K on 7 crystals with such strongly damped phonons, it was typically a factor of 1.4 from the measured value, and mostly too low. None of those was a metal or a magnet, or held hydrogen."}, "notes": ["The crystal is taken as perfectly ordered, and any mixing of its elements on one kind of site, as in a solid solution, would usually lower the conductivity, and greatly if their masses differ widely.", "The conductivity is a mean over directions, for the perfect lattice as it is at 0 K, whether or not that survives to this temperature.", "The force constants were fitted to the forces in 158 randomly displaced supercells, with Born charges found by perturbation theory with PBEsol+U, on the crystal as relaxed in that, with a U of 2.4 eV on V.", "The forces are those of the ferromagnetic state that was calculated, at 0 K. Heat that the spins carry is left out, and so is their scattering of phonons. That scattering would lower the lattice's part, above all where the spins are disordered. In our test at 300 K, MnF₂, MnO and MnTe, and NiO and Fe₂O₃ with a U, came out at 0.7 to 1.4 times their measured conductivities, but Cr₂O₃ at 3.4 times.", "The strongest bonds set the cubic forces' share, which says little of a loosely held atom.", "The carriers' medians are weighted by the heat that each mode carries, and that of the free path needn't be the product of the other two. These medians follow whichever modes still carry the heat, so more scattering can raise them.", "The carriers' speed along a direction is only its part that way, and the figures that name no direction are of the mean.", "Branches are counted from the lowest at each wavevector.", "The phonons' mesh has 1,089 wavevectors, and a listed mode's share of the heat is that of all its equivalent wavevectors together. The modes nearest Γ also stand for the longer waves that the mesh misses, so their shares, and those of the lowest frequencies, depend on the mesh. The four-phonon rates are sampled at random, so the lifetime and share of a mode that is scattered mostly that way can be far off.", "Tunnelling between branches is in the conductivity, and is left out of the shares of the heat and of the medians.", "The heat capacity and the diffusivity too are the vibrations' alone.", "Wavevectors q are in the reciprocal axes of the conventional cell.", "The remaining notes are on the crystal's structure and ground state.", "In our tests on five chlorides and bromides, the gap in r²SCAN with a U was up to 1.5 eV too narrow. We have tested no fluoride, whose gap may be several eV too narrow.", "r²SCAN+U can choose the wrong magnetic order, or give one to a crystal that really has none."], "caution": "Some of these results are doubtful; see the notes after them.", "values": {"conductivity_W_per_m_K": 1.4, "conductivity_by_axis_W_per_m_K": {"a": 1.9, "b": 1.9, "c": 0.6}, "isotopically_pure_conductivity_W_per_m_K": 1.4, "conductivity_in_100_nm_grains_W_per_m_K": 1.4, "conductivity_by_axis_within_one_100_nm_grain_W_per_m_K": {"a": 1.7, "b": 1.7, "c": 0.57}, "frequency_below_which_heat_is_carried_in_100_nm_grains_cm-1": {"50%": 101, "90%": 292}, "percent_of_heat_by_the_lowest_three_branches_in_100_nm_grains": 39, "lattice_thermal_diffusivity_mm2_per_s": 0.62, "isochoric_heat_capacity_MJ_per_m3_K": 2.32, "heat_carriers": {"median_free_path_nm": 2.6, "median_speed_km_per_s": 1.9, "median_lifetime_ps": 1.3, "percent_of_heat_capacity_that_carries_half_the_heat": 5.9}, "heat_carriers_along_the_best_direction": {"median_speed_km_per_s": 1.5, "median_lifetime_ps": 1.2, "percent_of_heat_capacity_that_carries_half_the_heat": 3.4}, "heat_carriers_along_the_worst_direction": {"median_speed_km_per_s": 1.2, "median_lifetime_ps": 3.0, "percent_of_heat_capacity_that_carries_half_the_heat": 0.98}, "frequency_below_which_heat_is_carried_cm-1": {"50%": 94, "90%": 263}, "percent_of_heat_by_frequency_cm-1": {"0 to 50": 38, "50 to 100": 15, "100 to 150": 12, "150 to 200": 14, "200 to 250": 11, "250 to 300": 3, "300 to 350": 3, "350 to 400": 2, "over 400": 4}, "percent_of_heat_by_branch": {"1": 11, "2": 21, "3": 10, "4": 1, "5": 4, "6": 8, "7 to 27": 44}, "modes_that_carry_the_most_heat": [{"branch": 3, "at": "q = (1/11, 0, 0)", "equivalent_wavevectors": 6, "frequency_cm-1": 35, "speed_km_per_s": 5.1, "lifetime_ps": 6.7, "percent_of_heat": 4.4}, {"branch": 2, "at": "q = (1/11, 0, 0)", "equivalent_wavevectors": 6, "frequency_cm-1": 16, "speed_km_per_s": 2.2, "lifetime_ps": 29, "percent_of_heat": 3.7}, {"branch": 3, "at": "q = (1/11, 0, 1/9)", "equivalent_wavevectors": 12, "frequency_cm-1": 38, "speed_km_per_s": 4.3, "lifetime_ps": 3.5, "percent_of_heat": 3.0}, {"branch": 2, "at": "q = (1/11, 1/11, 0)", "equivalent_wavevectors": 6, "frequency_cm-1": 28, "speed_km_per_s": 2.3, "lifetime_ps": 16, "percent_of_heat": 1.8}, {"branch": 2, "at": "q = (1/11, 0, 1/9)", "equivalent_wavevectors": 12, "frequency_cm-1": 20, "speed_km_per_s": 1.9, "lifetime_ps": 8.9, "percent_of_heat": 1.5}, {"branch": 1, "at": "q = (1/11, 0, 1/9)", "equivalent_wavevectors": 12, "frequency_cm-1": 18, "speed_km_per_s": 2.1, "lifetime_ps": 7.0, "percent_of_heat": 1.5}, {"branch": 5, "at": "q = (2/11, 0, 4/9)", "equivalent_wavevectors": 12, "frequency_cm-1": 74, "speed_km_per_s": 3.6, "lifetime_ps": 2.6, "percent_of_heat": 1.1}, {"branch": 2, "at": "q = (2/11, −1/11, 1/9)", "equivalent_wavevectors": 6, "frequency_cm-1": 28, "speed_km_per_s": 2.1, "lifetime_ps": 11, "percent_of_heat": 1.0}], "heat_capacity_weighted_anharmonic_linewidth_percent_of_frequency": 4.1, "that_linewidth_without_four_phonon_scattering_percent": 2.2, "cubic_forces_at_classical_thermal_displacements_percent_of_harmonic": 18, "four_phonon_percent_of_heat_carrying_phonons_scattering": 28, "tunnelling_percent_of_conductivity": 19}, "structure": {"cell": {"a": 5.254, "c": 5.527}, "sites": [["Ga", "1a", 0, 0, 0], ["Al", "1d", "1/3", "2/3", 0.5], ["V", "1f", "2/3", "1/3", 0.5], ["F", "6l", 0.0386, 0.3893, 0.3157]], "relaxed_in": "r²SCAN+U (U = 1 eV on V)", "starting_structure": "a calculated one from the Alexandria database"}, "ground_state": {"method": "r²SCAN+U", "program": "dft", "energy_above_hull_meV_per_atom": 131, "magnetic_order": "ferromagnetic", "kind_of_order_is_decided_in_this_method": false}, "notes_on_the_results": {"notes": ["The conductivity would be 51% higher without four-phonon scattering, and unchanged in the relaxation-time approximation.", "Our own correction for the longest sound waves, which phono3py's mesh samples poorly, gives 5% of the conductivity.", "The grains' walls are taken to scatter every phonon. The conductivity in grains includes 0.28 W/(m K) of tunnelling, which was calculated again with the walls' scattering added to the modes' widths. The values by axis within one grain include tunnelling.", "Tunnelling isn't calculated again for the mean values without four-phonon scattering and with one isotope of each element, but is held at 0.28 W/(m K).", "By the fitted force constants, the lowest optical mode at Γ is 60 cm⁻¹, moving the atoms mostly along c, with 72% of its kinetic energy on Ga and 20% on F; and the lowest mode of the waves that double the cell, at A, is 38 cm⁻¹, moving the atoms mostly perpendicular to c, with 60% of its kinetic energy on F, 26% on V and 13% on Al. Under 40 cm⁻¹ the fit can be off by tens of cm⁻¹, and can hide a weak instability. A mode can be low because its atoms are heavy, so these shares needn't show which atom is held most loosely.", "At 300 K its phonons are strongly damped. Heat then also shifts their frequencies, which is left out, and can change the value by a third or more.", "A separate calculation of its harmonic spectrum, by frozen waves, found no imaginary mode at its own wavevectors.", "The remaining notes are on the crystal's structure and ground state.", "The magnetic order is undecided, since the lowest states are too close to rank with confidence.", "The gap depends on the order: in r²SCAN+U and on the same k-points, another state, with opposed spins and no net moment, has a gap that is 0.08 eV wider."]}, "run_times": {"this_property": ["Drawing of randomly displaced supercells: 1 s on 4 vCPUs (AMD EPYC).", "r²SCAN+U single point, 108 runs (spin-polarised): from 7 s (36 atoms, 2×2×2 k-mesh) to 52 s (45 atoms, 16 k-points) on 16 vCPUs, summing to 34 min.", "r²SCAN+U single point, 54 runs (spin-polarised): from 20 s (27 atoms, 9 k-points) to 57 s (45 atoms, 4 k-points) on 4 vCPUs (Intel Xeon), summing to 31 min.", "PBEsol+U single point (9 atoms, 81 k-points, spin-polarised): 7 s on 4 vCPUs (Intel Xeon).", "PBEsol+U relaxation (9 atoms, 81 k-points, spin-polarised, 6 steps): 14 s on 4 vCPUs (Intel Xeon).", "PBEsol+U relaxation (9 atoms, 7×7×7 k-mesh, spin-polarised, 2 steps): 14 s on 16 vCPUs (Intel Xeon).", "PBEsol+U single point with band energies, 3 runs (9 atoms, 7×7×7 k-mesh, spin-polarised): from 19 s (bands at 18 k-points) to 31 s (bands at 21 k-points) on 4 vCPUs (Intel Xeon), summing to 74 s.", "PBEsol+U DFPT permittivity and Born charges with their ground state (9 atoms, 5×5×5 k-mesh, further k-points of its own for the field's response, spin-polarised): 14 s on 16 vCPUs (Intel Xeon).", "phono3py and FourPhonon, phonon Boltzmann transport with three-phonon scattering and randomly sampled four-phonon processes, after a fit of force constants to given forces (9 atoms, 1,089 three-phonon q-points): 3.9 min on 16 vCPUs (Intel Xeon).", "Together these used 12 vCPU-hours."]}}